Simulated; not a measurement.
{"formula": "Tl2PbNi2O6", "space_group": "C2/m", "property": "relaxed structure and formation energy", "method": {"name": "r²SCAN+U (U = 2.4 eV on Ni)", "program": "dft", "known_error": "On oxides and halides with a U in our tests, it missed measured formation enthalpies by 0.03 eV per atom and volumes by 1% on average. Its competing phases and elements may have used any of our builds. Put on one zero, their energies agreed within 0.13 meV per atom in nine of ten, but about one magnetic run in fifty ended in another state."}, "notes": ["A learned potential took the relaxation's first steps, and DFT finished it. No distortion of lower symmetry was looked for, except any that an order of spins or orbitals brings, so the crystal may be unstable against one.", "The values with spin–orbit coupling rest on a further run, with no atom moved and the spins started along c. All the others leave it out. In our tests on four compounds of Pb, formation energies lay 0.12 eV per atom below measured enthalpies on average without the coupling, and 0.03 below with it.", "The hull is built from a list of measured and predicted phases of these elements, in the same method. Most of those were relaxed by a learned potential and then loosely by DFT, which in a few left the potential's cell as it was.", "The energies of the metals with a U, and of O₂, F₂ and Cl₂, each have a shift that is fitted to measured formation enthalpies.", "The states at the Fermi level are averaged over about 0.1 eV.", "A label such as O1 counts that element's sites, in the structure's order.", "The formation energy is relative to hcp Tl, fcc Pb, Ni's fitted energy and O₂'s fitted energy.", "Our list of phases has no other structure of this formula, so none was compared.", "r²SCAN+U can choose the wrong magnetic order, or give one to a crystal that really has none."], "caution": "Some of these results are doubtful; see the notes after them.", "values": {"formation_energy_eV_per_atom": -0.875, "energy_above_hull_meV_per_atom": 210, "band_gap_eV": 0.0, "states_at_fermi_level_per_eV_per_atom": 0.27, "unenhanced_sommerfeld_coefficient_mJ_per_K2_per_mol_of_atoms": 0.63, "density_g_per_cm3": 9.15, "volume_Å3_per_atom": 13.68, "magnetic_order": "ferromagnetic", "kind_of_order_is_decided_in_this_method": false, "net_moment_μB_per_formula_unit": 2.73, "formation_energy_with_spin_orbit_eV_per_atom": -0.829, "band_gap_with_spin_orbit_eV": 0.0, "states_at_fermi_level_with_spin_orbit_per_eV_per_atom": 0.27, "dimensions_of_bonding": 3, "is_polar": false, "nearest_neighbours_Å": {"Ni–O": 2.07, "Pb–O": 2.19, "Tl–O": 2.44}, "neighbours": {"Tl": "6 O (2 at 2.44, 2 at 2.58 and 2 at 2.61 Å) and 2 Tl at 3.13 Å [TlO₆ octahedron, angles 75 to 108°]", "Pb": "6 O (2 at 2.19 and 4 at 2.21 Å) [PbO₆ octahedron, angles 81 to 99°]", "Ni": "6 O (2 at 2.07, 2 at 2.09 and 2 at 2.15 Å) [NiO₆ octahedron, angles 82 to 97°]", "O1": "2 Ni at 2.09 Å, 1 Pb at 2.19 Å and 2 Tl at 2.58 Å", "O2": "2 Ni at 2.07 and 2.15 Å, 1 Pb at 2.21 Å and 2 Tl at 2.44 and 2.61 Å"}, "shortest_distances_of_other_pairs_Å": {"Ni–Ni": 3.14, "Pb–Ni": 3.16, "Tl–Ni": 3.37, "Tl–Pb": 3.46}, "lowest_mixture_of_other_formulas": [{"formula": "Tl2O3", "space_group": "Ia-3", "share_of_atoms": 0.455, "formation_energy_eV_per_atom": -0.872, "structure_is_from": "the Materials Project"}, {"formula": "NiO", "space_group": "Fm-3m", "share_of_atoms": 0.364, "formation_energy_eV_per_atom": -1.234, "structure_is_from": "the Materials Project"}, {"formula": "PbO", "space_group": "P4/nmm", "share_of_atoms": 0.182, "formation_energy_eV_per_atom": -1.322, "structure_is_from": "the Materials Project"}], "energy_above_that_mixture_meV_per_atom": 210}, "structure": {"cell": {"a": 5.487, "b": 9.495, "c": 6.113, "beta": 109.13}, "sites": [["Tl", "4g", 0, 0.171, 0], ["Pb", "2c", 0, 0, 0.5], ["Ni", "4h", 0, 0.3349, 0.5], ["O", "4i", 0.2768, 0, 0.3111], ["O", "8j", 0.2356, 0.1775, 0.6919]], "relaxed_in": "r²SCAN+U (U = 2.4 eV on Ni)", "before_relaxation": {"source": "a calculated one from the Alexandria database", "space_group": "C2/m", "cell": {"a": 5.597, "b": 9.636, "c": 6.145, "beta": 109.63}, "sites": [["Tl", "4g", 0, 0.172, 0], ["Pb", "2c", 0, 0, 0.5], ["Ni", "4h", 0, 0.335, 0.5], ["O", "4i", 0.2752, 0, 0.3096], ["O", "8j", 0.2336, 0.1784, 0.6945]]}}, "notes_on_the_results": {"notes": ["Through its 6 O, Tl shares edges with 3 Tl, 2 Pb and 4 Ni, and corners with 2 Pb and 4 Ni. Through its 6 O, Pb shares edges with 4 Tl and 6 Ni, and corners with 4 Tl. Through its 6 O, Ni shares edges with 4 Tl, 3 Pb and 3 Ni, and corners with 4 Tl.", "The magnetic order is undecided, since the lowest states are too close to rank with confidence.", "Occupations of the d shells' natural orbitals, out of 1 for each spin, with U = 2.4 eV on Ni: Ni, majority 1.00, 0.99 × 2, 0.98 × 2 and minority 0.99 × 3, 0.17, 0.16.", "The electrons with a U may settle in several states, and this is the lowest that a search found in this cell.", "The crystal comes out as a metal with its U, which suits insulators: a U favours moments, and an order of charges or orbitals that would open a gap can be missed."]}, "run_times": {"relaxation_and_ground_state": ["The learned potential PET-OMat, first guess at the structure, which DFT may not use (11 atoms): 9 s on 4 vCPUs (AMD EPYC).", "r²SCAN+U single point, 11 runs (11 atoms): from 11 s (162 k-points, spin-polarised, light settings) to 33 s (168 k-points, spin-polarised, light settings) on 4 vCPUs, summing to 3.3 min.", "r²SCAN+U single point, 17 runs (spin-polarised): from 7 s (22 atoms, 80 k-points, light settings) to 97 s (22 atoms, 360 k-points) on 16 vCPUs, summing to 7.3 min.", "r²SCAN+U search for the lowest filling of the orbitals, 2 runs (11 atoms, 3×3×3 k-mesh, spin-polarised, light settings): 15 to 42 s each on 4 vCPUs (Intel Xeon).", "r²SCAN+U relaxation, 3 runs (spin-polarised): from 36 s (11 atoms, 294 k-points, 6 steps) to 2.6 min (22 atoms, 360 k-points, 4 steps) on 16 vCPUs, summing to 4.2 min.", "r²SCAN+U single point with band energies (11 atoms, 720 k-points, bands at 398 k-points, spin-polarised): 58 s on 16 vCPUs (Intel Xeon).", "r²SCAN+U single point with density of states (11 atoms, 135 k-points, 1,080-point k-mesh for the density of states, spin-polarised): 9 s on 16 vCPUs (AMD EPYC).", "r²SCAN+U+SOC single point with density of states (11 atoms, 135 k-points, 1,080-point k-mesh for the density of states): 72 s on 16 vCPUs (Intel Xeon).", "Together these used 4.0 vCPU-hours."]}}